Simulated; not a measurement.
{"formula": "As2S5", "space_group": "Fdd2", "property": "Seebeck coefficient against doping and temperature", "of": {"carriers": "electrons"}, "method": {"name": "Boltzmann equation at a constant relaxation time, on HSE06's bands with spin–orbit coupling, as our own script fitted them to its levels and r²SCAN's", "program": "The DFT code and BoltzTraP2 26.3.1", "known_error": "In our only tests with gaps over 1 eV in r²SCAN, on three oxides and TiCoSb, whose gaps reach 2.2 eV, it fell short of all 14 measured coefficients, typically by a third. Our checks add no k-points between the lines that a note describes, so a value can occasionally be off by several times what they show, above all where many bands cross near an edge, as in a supercell."}, "notes": ["Each mass is that of one parabolic band with as many electrons and the same conductivity or Seebeck coefficient.", "The values without an axis are for grains of all orientations side by side.", "While one sign of carrier conducts, the coefficient depends on how the relaxation time changes with energy, and not on its length. The second set of values has scattering in proportion to the density of states, which in doped crystals missed measurements by more, nearly always falling short, and sometimes had the wrong sign.", "The highest power factor is sought among the dopings of 10¹⁷ to 10²¹ per cm³ that give the coefficient the carriers' own sign, and leave the Fermi level within 0.5 eV of the gap.", "Doping only moves the Fermi level in the static crystal's bands, which is crude at 10²¹ per cm³. Phonon drag and polarons are left out, and whether the crystal can be so doped or so heated isn't calculated.", "The remaining notes are on the crystal's structure and ground state.", "The gap in r²SCAN+rVV10 is typically 20 to 30% too narrow, by our tests."], "values": {"net_doping_per_cm3": [1e+18, 1e+19, 1e+20, 1e+21], "seebeck_coefficient_microvolt_per_K": {"300 K": [-576, -379, -191, -57], "600 K": [-665, -467, -272, -98], "900 K": [-710, -512, -315, -127]}, "seebeck_coefficient_with_scattering_by_density_of_states_microvolt_per_K": {"300 K": [-522, -325, -141, -21], "600 K": [-609, -411, -217, -56], "900 K": [-660, -462, -266, -87]}, "seebeck_coefficient_by_axis_microvolt_per_K": {"a": {"300 K": [-598, -401, -217, -84], "600 K": [-708, -510, -315, -136], "900 K": [-752, -554, -357, -163]}, "b": {"300 K": [-573, -376, -188, -48], "600 K": [-656, -458, -262, -82], "900 K": [-696, -498, -301, -109]}, "c": {"300 K": [-571, -373, -183, -58], "600 K": [-659, -461, -266, -105], "900 K": [-710, -512, -316, -134]}}, "conductivity_over_relaxation_time_1e18_per_ohm_m_s": {"300 K": [0.029, 0.29, 2.8, 21], "600 K": [0.024, 0.24, 2.3, 19], "900 K": [0.02, 0.2, 1.9, 16]}, "conductivity_over_relaxation_time_by_axis_1e18_per_ohm_m_s": {"a": {"300 K": [0.011, 0.11, 1.1, 13], "600 K": [0.012, 0.12, 1.2, 13], "900 K": [0.012, 0.12, 1.2, 12]}, "b": {"300 K": [0.061, 0.61, 5.8, 41], "600 K": [0.048, 0.48, 4.7, 34], "900 K": [0.038, 0.38, 3.7, 28]}, "c": {"300 K": [0.016, 0.16, 1.5, 9.4], "600 K": [0.012, 0.12, 1.2, 9.0], "900 K": [0.01, 0.1, 0.98, 8.1]}}, "fermi_level_above_the_conduction_band_bottom_eV": {"300 K": [-0.11, -0.05, 0.02, 0.16], "600 K": [-0.28, -0.16, -0.03, 0.14], "900 K": [-0.47, -0.29, -0.11, 0.11]}, "conductivity_mass_in_electron_masses": {"300 K": [0.96, 0.97, 1.0, 1.3], "600 K": [1.2, 1.2, 1.2, 1.5], "900 K": [1.4, 1.4, 1.4, 1.8]}, "seebeck_mass_in_electron_masses": {"300 K": [1.9, 1.9, 1.9, 1.9], "600 K": [1.9, 1.9, 1.9, 1.8], "900 K": [1.8, 1.8, 1.8, 1.6]}, "highest_power_factor_over_relaxation_time_1e10_W_per_m_K2_s": {"300 K": 11, "600 K": 23, "900 K": 29}, "doping_at_that_power_factor_per_cm3": {"300 K": 2e+20, "600 K": 4e+20, "900 K": 5e+20}, "seebeck_coefficient_at_that_power_factor_microvolt_per_K": {"300 K": -147, "600 K": -166, "900 K": -181}, "gap_of_these_bands_eV": 2.98}, "structure": {"cell": {"a": 10.82, "b": 22.8, "c": 6.249}, "sites": [["As", "16b", 0.0808, 0.0623, 0], ["S", "8a", 0, 0, 0.2463], ["S", "16b", 0.0248, 0.1501, 0.1467], ["S", "16b", 0.0815, 0.4423, 0.2496]], "relaxed_in": "r²SCAN+rVV10", "starting_structure": "a calculated one from the Open Quantum Materials Database"}, "ground_state": {"method": "r²SCAN+rVV10", "program": "dft", "energy_above_hull_meV_per_atom": 65, "magnetic_order": "none"}, "notes_on_the_results": {"notes": ["The bands are r²SCAN's, corrected by a fit to HSE06's own levels at 36 k-points. Near the edges the fit misses a point that is left out of it by about 3 meV, on average.", "The bands have a gap of 2.98 eV, against a gap of 2.31 eV in r²SCAN with spin–orbit coupling.", "Within 0.3 eV of their bottom, the conduction bands have minima at a point near k = (0.99, 0.99, 0.21) (2 valleys). Here k is in the reciprocal axes of the conventional cell. Valleys with a barrier of under 15 meV between them count as one. Where two bands cross, the interpolation can make the crossing look like a valley.", "The sums count the calculated bands' states within 1.2 eV of the band edges, with BoltzTraP2's limit on the Fermi function's argument (fd._FD_XMAX) set to 60. For the second set, our script finds the mean squared velocity at each energy in bins of 0.005 meV, on up to eight randomly shifted k-meshes.", "BoltzTraP2 interpolated the bands from 1,004 k-points that symmetry leaves distinct, and misses further points near the edges by about 2 meV. The crystal's lattice planes lie up to 11.4 Å apart, so each k-point near a band edge was put on a line of 16 across the zone, at right angles to those planes. As a check, the sums were repeated with lines of half as many, and with a Fourier series that is smoother from one line to the next, each time with other random shifts. That changes the given tables of Seebeck coefficients and conductivities by 1% or less, with a coefficient's size taken as at least 86 μV/K and at most 500."]}, "run_times": {"this_property": ["r²SCAN single point, 2 runs (14 atoms): 14 s (24 k-points) and 19 s (96 k-points) on 4 vCPUs (Intel Xeon 6975P-C).", "r²SCAN single point with band energies, 2 runs (14 atoms, 24 k-points): 25 s (bands at 46 k-points) and 27 s (bands at 57 k-points) on 4 vCPUs.", "r²SCAN+SOC single point with band energies, 14 runs (14 atoms, 24 k-points): from 16 s (bands at 2 k-points) to 2.8 min (bands at 109 k-points) on 16 vCPUs, summing to 19 min.", "Gaussian-process model of a hybrid's correction to the bands, 3 runs: 2 to 4 s each on 4 vCPUs (AMD EPYC), summing to 9 s.", "HSE06+SOC single point with band energies, 2 runs (14 atoms, 15 k-points, light settings): 6.9 min (bands at 12 k-points) and 7.7 min (bands at 18 k-points) on 16 vCPUs (AMD EPYC).", "BoltzTraP2, band interpolation and Boltzmann transport, 3 runs (14 atoms, 32 bands): from 28 s to 38 s (both of those: 1,004 irreducible k-points) on 4 vCPUs (AMD EPYC), summing to 1.7 min.", "BoltzTraP2, band interpolation and search for valleys (14 atoms, 32 bands, 242 irreducible k-points): 4 s on 4 vCPUs (AMD EPYC).", "Together these used 9.1 vCPU-hours."]}}